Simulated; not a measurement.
{"formula": "SrAu10Zn2", "space_group": "Fmmm", "property": "relaxed structure and formation energy", "method": {"name": "r²SCAN", "program": "dft", "known_error": "On alloys and other crystals with few anions or none in our tests, it missed measured formation enthalpies by 0.05 eV per atom and volumes by 1.5% on average. Its competing phases and elements may have used any of our builds. Put on one zero, their energies agreed within 0.13 meV per atom in nine of ten, but about one magnetic run in fifty ended in another state."}, "notes": ["A learned potential took the relaxation's first steps, and DFT finished it. No distortion of lower symmetry was looked for, except any that an order of spins or orbitals brings, so the crystal may be unstable against one.", "The values with spin–orbit coupling rest on a further run, with no atom moved. All the others leave it out.", "The hull is built from a list of measured and predicted phases of these elements, in the same method. Most of those were relaxed by a learned potential and then loosely by DFT, which in a few left the potential's cell as it was.", "In our tests the cohesive energies of 22 transition metals missed by 0.4 eV per atom on average, and a compound carries its elements' errors in proportion.", "The states at the Fermi level are averaged over about 0.1 eV.", "A label such as Au1 counts that element's sites, in the structure's order.", "The formation energy is relative to fcc Sr (ferromagnetic in r²SCAN, unlike the real metal; the moments lower that metal by about 8 meV per Sr atom), fcc Au and hcp Zn.", "Our list of phases has no other structure of this formula, so none was compared."], "structure": {"cell": {"a": 5.486, "b": 12.717, "c": 13.972}, "sites": [["Sr", "4a", 0, 0, 0], ["Au", "8e", 0.25, 0.25, 0], ["Au", "16m", 0, 0.1105, 0.3794], ["Au", "16m", 0, 0.166, 0.174], ["Zn", "8d", 0.25, 0, 0.25]], "relaxed_in": "r²SCAN", "before_relaxation": {"source": "a calculated one from the Alexandria database", "space_group": "Fmmm", "cell": {"a": 5.56, "b": 12.962, "c": 13.939}, "sites": [["Sr", "4a", 0, 0, 0], ["Au", "8e", 0.25, 0.25, 0], ["Au", "16m", 0, 0.1089, 0.3819], ["Au", "16m", 0, 0.167, 0.1749], ["Zn", "8d", 0.25, 0, 0.25]]}}, "values": {"formation_energy_eV_per_atom": -0.291, "energy_above_hull_meV_per_atom": 19, "cohesive_energy_eV_per_atom": 3.29, "band_gap_eV": 0.0, "states_at_fermi_level_per_eV_per_atom": 0.27, "unenhanced_sommerfeld_coefficient_mJ_per_K2_per_mol_of_atoms": 0.64, "density_g_per_cm3": 14.91, "volume_Å3_per_atom": 18.75, "magnetic_order": "none", "formation_energy_with_spin_orbit_eV_per_atom": -0.288, "band_gap_with_spin_orbit_eV": 0.0, "states_at_fermi_level_with_spin_orbit_per_eV_per_atom": 0.28, "dimensions_of_bonding": 3, "is_polar": false, "nearest_neighbours_Å": {"Au–Zn": 2.67, "Au–Au": 2.74, "Sr–Au": 3.22}, "neighbours": {"Sr": "16 Au (4 at 3.22, 4 at 3.46 and 8 at 3.51 Å)", "Au1": "10 Au (2 at 2.74, 4 at 2.81 and 4 at 2.99 Å) and 2 Sr at 3.46 Å [icosahedron]", "Au2": "2 Zn at 2.67 Å, 8 Au (7 at 2.81 to 2.95 and 1 at 3.37 Å) and 2 Sr at 3.51 Å [distorted icosahedron]", "Au3": "2 Zn at 2.73 Å, 11 Au (7 at 2.93 to 3.01 and 4 at 3.47 to 3.48 Å) and 1 Sr at 3.22 Å", "Zn": "8 Au (4 at 2.67 and 4 at 2.73 Å) and 2 Zn at 2.74 Å"}, "shortest_distances_of_other_pairs_Å": {"Sr–Zn": 3.75}, "lowest_mixture_of_other_formulas": [{"formula": "SrAu5", "space_group": "P6/mmm", "share_of_atoms": 0.462, "formation_energy_eV_per_atom": -0.482, "structure_is_from": "the Materials Project"}, {"formula": "Au3Zn", "space_group": "Cmce", "share_of_atoms": 0.385, "formation_energy_eV_per_atom": -0.149, "structure_is_from": "the Materials Project"}, {"formula": "Au5Zn3", "space_group": "Ibam", "share_of_atoms": 0.154, "formation_energy_eV_per_atom": -0.192, "structure_is_from": "the Materials Project"}], "energy_above_that_mixture_meV_per_atom": 19}, "notes_on_the_results": {"notes": ["The relaxed crystal is itself among the listed phases, one from Alexandria.", "No lower state came from starting with parallel spins."]}, "run_times": {"relaxation_and_ground_state": ["The learned potential PET-MAD, first guess at the structure, which DFT may not use (13 atoms): 13 s on 4 vCPUs (AMD EPYC).", "r²SCAN single point, 2 runs (13 atoms): 14 s (45 k-points, spin-polarised) and 14 s (160 k-points, light settings) on 4 vCPUs (AMD EPYC).", "r²SCAN single point, 3 runs (13 atoms): from 7 s (160 k-points, spin-polarised, light settings) to 20 s (384 k-points) on 16 vCPUs (AMD EPYC), summing to 41 s.", "r²SCAN relaxation, 2 runs (13 atoms): 13 s (160 k-points, 6 steps) and 16 s (384 k-points, 4 steps) on 16 vCPUs (AMD EPYC).", "r²SCAN single point with band energies (13 atoms, 180 k-points, bands at 160 k-points): 23 s on 16 vCPUs (AMD EPYC).", "r²SCAN single point with density of states (13 atoms, 81 k-points, 648-point k-mesh for the density of states): 16 s on 16 vCPUs (AMD EPYC).", "r²SCAN+SOC single point with density of states (13 atoms, 81 k-points, 648-point k-mesh for the density of states): 48 s on 16 vCPUs (AMD EPYC).", "Together these used 45 vCPU-minutes."]}}